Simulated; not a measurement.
{"formula": "Mg3MnNi2", "space_group": "Fd-3m", "property": "surface energy and work function", "of": {"face": "(1 0 0)", "termination": "half a plane of Mn, with 2 Ni at 0.52 Å beneath it as cut"}, "method": {"name": "r²SCAN on a slab", "program": "dft", "known_error": "In our r²SCAN tests on four faces of Fe and Ni, work functions were 0.25 to 1.0 eV too low, and Fe's mean surface energy matched measurement; other magnets' are untested."}, "notes": ["The slab was started in the crystal's magnetic order, and no other was tried at the face.", "The surface stress is rough: in our test on one face of a metal, it went from 0.8 to 1.9 N/m with the mesh and the thickness.", "The moments are sizes, for each element's outermost atoms, however deep those lie. Each is within a sphere whose radius is about 0.4 of its atom's shortest bond, so a change in that bond at the face changes the value by that alone.", "The cut leaves half of one plane on each side, and a face that ends in a whole plane can have very different values.", "The cut breaks 18.3 Mg–Mg (2.98 to 3.23 Å), 18.3 Mg–Ni (2.78 to 2.84 Å), 9.1 Mg–Mn (2.85 Å) and 9.1 Mn–Ni (2.46 Å) bonds per nm², for the two new faces together.", "The slab is bare and stoichiometric. A learned potential (PET-OMat) chose its cut and starting positions, from which r²SCAN relaxed it. A reconstruction may have been missed, and no other thickness was tried.", "The remaining notes are on the crystal's structure and ground state.", "r²SCAN can give a metal moments that are too large, or that the real one lacks, and can choose the wrong order."], "caution": "The crystal's structure or ground state is in some doubt; see the notes after the results.", "values": {"surface_energy_J_per_m2": 1.41, "work_function_eV": 3.98, "tensile_surface_stress_averaged_over_directions_N_per_m": 0.5, "outer_atoms_move_out_from_slab_middle_A": {"Mn": 0.05}, "moment_within_spheres_of_topmost_atoms_μB": {"Mn": 4.01, "Ni": 0.52}, "their_moment_within_spheres_in_the_crystal_μB": {"Mn": 3.39, "Ni": 0.4}}, "structure": {"origin_choice": 2, "cell": {"a": 11.458}, "sites": [["Mg", "48f", 0.4255, 0.125, 0.125], ["Mn", "16c", 0, 0, 0], ["Ni", "32e", 0.2048, 0.2048, 0.2048]], "relaxed_in": "r²SCAN", "starting_structure": "a calculated one from the Materials Project", "slab": {"atoms": 96, "thickness_A": 11.5, "surface_cell": {"a": 8.1, "b": 16.2, "gamma": 90.0}}}, "ground_state": {"method": "r²SCAN", "program": "dft", "energy_above_hull_meV_per_atom": 0, "magnetic_order": "ferromagnetic", "kind_of_order_is_decided_in_this_method": false}, "notes_on_the_results": {"notes": ["Another cut of this face gives 1.42 J/m², as the mean of its two sides.", "The remaining notes are on the crystal's structure and ground state.", "The magnetic order is undecided, since the lowest states are too close to rank with confidence."]}, "run_times": {"this_property": ["The learned potential PET-OMat, first guess at the structure, which DFT may not use (24 atoms): 9 s on 4 vCPUs (AMD EPYC).", "The learned potential PET-OMat, screening and relaxations of candidate slabs, 3 runs (at most 96 atoms): from 49 s (1 face) to 2.1 min (6 faces) on 16 vCPUs, summing to 4.7 min.", "r²SCAN relaxation in a fixed cell, 5 runs (spin-polarised, cell with vacuum): from 53 s (48 atoms, 25 k-points, 4 steps) to 9.8 min (72 atoms, 20 k-points, 5 steps) on 16 vCPUs, summing to 17 min.", "r²SCAN relaxation in a fixed cell (96 atoms, 15 k-points, spin-polarised, cell with vacuum, 4 steps): 11 s on one H100 GPU.", "r²SCAN single point, 3 runs (spin-polarised): from 3.4 min (48 atoms, 49 k-points, cell with vacuum) to 12 min (24 atoms, 560 k-points) on 4 vCPUs, summing to 27 min.", "r²SCAN single point, 8 runs (spin-polarised): from 80 s (48 atoms, 49 k-points, cell with vacuum) to 11 min (72 atoms, 35 k-points, cell with vacuum) on 16 vCPUs, summing to 34 min.", "Together these used 16 vCPU-hours and 11 s of an H100.", "These runs were for 6 cuts of its faces together."]}}